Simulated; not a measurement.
{"material": "amorphous SiO₂/largely crystalline HfO₂ with an oxide layer of Po", "family": "dipole layers between amorphous silica and largely crystalline hafnia", "design": {"dopant": "Po", "codopant": null, "share": 50}, "added_cations_1e14_per_cm2": {"Po": 7.26}, "method": "Learned potentials made this structure. NEP89 quenched the two films, and PET-MAD relaxed them, and then, with every mass set to 25 u, melted the middle of the stack at 5000 K, held it at 3200 K for 4.5 ps, cooled it to 1400 K in 9 ps and then to 100 K, and relaxed it. r²SCAN at 500 eV (PAW, Γ point, dipole correction) then relaxed it for up to 12 steps, towards 0.12 eV/Å. Atoms tagged 0 stayed where the potentials put them, and those tagged 2 moved as one body. The undoped stacks' and crystalline oxides' values were calculated beforehand in the DFT code, with the same PAW files. A threshold shift is the vacuum step of a blank, which is the same stack with a layer of HfO₂, less this stack's.", "check_against_measurements": "This method missed its check: for six elements, differences between mean shifts were 0.32 V off, where 0.25 was allowed and predicting no change gives 0.44. That supports a large change's direction, and not its size. The other quantities are unchecked. No measured shift was compared for Po.", "limits": "There is no silicon channel, gate metal or fixed charge, and the layer was put at the interface by hand. The potentials have no explicit long-range electrostatics. PET-MAD's energies favour large dipoles more than r²SCAN's do, so it probably exaggerates differences between layers. The slab's free faces can set its gap. The melt's height is fixed by an assumed volume for each oxide, which the added thickness mostly repeats.", "note": "This is one small glass. Its step scatters from glass to glass by 0.6 to 1.2 V, depending on the layer, so only the mean of many is a prediction. A state's shares are as the DFT code divides it among the atoms, and another division would give other shares.", "zero_of_the_shifts": "The blank only adds HfO₂ to HfO₂, which should shift nothing, yet its vacuum step lies 0.26 ± 0.05 V from that of the stack with no layer, for an unknown cause. So the zero of these shifts is unsure by about that much, and those from the blank were mostly more negative than the measured ones.", "threshold_shift_of_all_cells_V": {"mean": -0.785, "standard_error": 0.059, "cells": 126, "mean_from_the_stack_with_no_layer": -0.517}, "r2SCAN": {"vacuum_step_hafnia_less_silica_eV": -0.922, "slab_gap_eV": 3.128, "highest_filled_state_shares": {"O": 0.93, "Si": 0.01, "Hf": 0.0, "Po": 0.06}, "lowest_empty_state_shares": {"O": 0.47, "Si": 0.0, "Hf": 0.11, "Po": 0.41}, "threshold_shift_V": -0.044, "largest_force_left_eV_per_angstrom": 0.093, "dopants": {"Po": {"effective_coordination_number": 3.61, "oxygen_bond_angstrom": 2.094, "share_of_its_oxygens_on_Si": 0.27, "share_of_its_oxygens_on_Hf": 0.65}}, "Si_O_Si_bridges": 43, "oxygens_on_one_Si": 10, "O_O_bonds": 0}, "HSE06_on_that_structure": {"vacuum_step_hafnia_less_silica_eV": -0.982, "slab_gap_eV": 4.126}, "structure_from_the_learned_potentials": {"cell_angstrom": [10.5, 10.5, 30.0], "elements": "O Si Si Si O O O Si O O O O O O O Si O O Si Si O O Si O O Si O O Si O Si O Si O Si O O O Si O O O O O Si Si O O O Si O O O O Si O O Si O O O O O Si O Si O Si Si Si O O O O Hf O O O Hf Hf O Hf O Hf Hf O O Hf O O O O Hf O O O O Hf Hf O O O Hf O O Hf O O O O Hf O Hf Hf O O Hf Hf Hf O O O O O O O O O Hf O O Hf Hf Hf Hf O O O O Hf O O O O Po O Po Po O O O Po O O Po O O O Po Po Po O O O O O O O", "tags": "000101011001010100111011011100010111100000010000100101010111101011000101121212111112222212121112122222221121222112121211212212111121221211222111111111111111111111111111", "positions_angstrom": [[7.743, 0.365, 5.774], [9.655, 6.299, 8.393], [7.18, 1.645, 6.649], [8.56, 5.976, 11.235], [1.966, 5.513, 5.976], [2.903, 3.953, 9.93], [10.245, 7.582, 7.608], [2.608, 8.968, 10.461], [1.863, 10.056, 11.442], [6.762, 8.245, 5.58], [7.498, 1.3, 8.227], [9.094, 2.662, 9.393], [8.402, 5.485, 7.742], [3.6, 6.858, 12.802], [0.429, 5.288, 8.314], [7.948, 3.238, 10.445], [3.124, 0.401, 7.0], [3.268, 7.054, 7.738], [2.136, 6.64, 12.18], [2.002, 3.673, 11.22], [6.987, 6.289, 11.186], [9.973, 4.476, 6.023], [5.787, 5.249, 10.914], [6.505, 4.646, 17.27], [5.882, 6.712, 7.567], [10.086, 7.694, 13.171], [4.773, 8.261, 16.105], [7.324, 10.062, 10.315], [1.796, 0.036, 7.87], [5.55, 1.588, 6.45], [4.544, 6.226, 8.325], [1.961, 7.497, 10.796], [3.195, 3.532, 8.417], [9.288, 6.625, 9.927], [0.34, 10.278, 11.945], [7.483, 1.995, 11.35], [2.644, 2.516, 12.146], [1.057, 1.199, 8.765], [6.973, 10.341, 8.776], [4.412, 6.795, 5.44], [4.245, 4.676, 7.943], [9.366, 8.758, 5.588], [4.045, 2.17, 8.526], [2.127, 7.658, 16.712], [7.913, 9.271, 6.169], [8.308, 4.665, 6.345], [7.144, 5.593, 5.541], [2.264, 9.379, 8.916], [5.951, 3.688, 14.745], [2.872, 6.86, 6.161], [5.365, 10.351, 8.418], [4.774, 6.1, 9.944], [7.734, 9.245, 7.817], [4.16, 8.975, 10.923], [6.051, 6.814, 5.955], [0.643, 3.061, 10.668], [7.751, 3.126, 6.319], [7.313, 0.423, 11.684], [6.508, 3.989, 10.085], [5.737, 2.736, 18.834], [1.1, 7.169, 13.323], [1.903, 3.441, 7.405], [9.144, 6.514, 12.629], [0.908, 4.65, 6.882], [1.794, 5.083, 11.956], [4.739, 4.58, 13.971], [0.64, 10.018, 6.899], [0.274, 8.526, 6.408], [4.538, 0.976, 7.568], [10.481, 1.879, 9.824], [1.712, 7.989, 5.77], [8.748, 4.37, 11.284], [0.716, 3.266, 14.309], [2.112, 5.889, 22.738], [1.987, 0.889, 18.154], [10.085, 2.394, 22.532], [4.693, 0.628, 14.94], [2.113, 9.39, 22.741], [4.599, 2.7, 20.522], [3.746, 6.623, 16.753], [4.667, 5.781, 15.09], [9.846, 6.024, 20.444], [9.077, 8.983, 18.62], [3.579, 9.388, 24.139], [6.243, 0.645, 23.037], [7.358, 2.396, 22.74], [4.83, 5.894, 22.555], [6.243, 7.643, 23.037], [6.107, 4.093, 20.919], [4.874, 0.642, 24.512], [1.691, 1.895, 16.412], [7.689, 4.145, 24.556], [10.149, 9.373, 20.391], [6.44, 9.68, 18.415], [0.894, 3.991, 20.917], [7.356, 9.395, 22.742], [7.491, 7.401, 17.019], [3.578, 2.388, 24.139], [8.835, 2.393, 24.12], [10.128, 7.644, 24.486], [7.687, 0.646, 24.554], [10.084, 5.892, 22.532], [3.577, 5.888, 24.137], [4.83, 9.394, 22.556], [8.679, 0.525, 20.353], [7.355, 4.18, 19.343], [2.43, 7.638, 24.555], [0.709, 0.667, 20.855], [2.431, 4.138, 24.555], [4.874, 7.64, 24.512], [0.999, 0.638, 23.02], [3.051, 4.824, 17.529], [7.088, 0.924, 19.199], [0.998, 4.138, 23.017], [4.748, 6.864, 18.542], [2.43, 0.638, 24.56], [9.929, 2.331, 20.384], [8.835, 5.892, 24.119], [1.888, 4.174, 19.1], [0.596, 5.684, 18.901], [10.129, 4.14, 24.488], [1.082, 9.552, 18.701], [10.126, 0.643, 24.487], [4.874, 4.142, 24.513], [3.61, 4.653, 20.274], [4.831, 2.395, 22.556], [5.883, 1.036, 20.754], [6.03, 7.412, 20.755], [7.416, 7.853, 19.07], [9.101, 4.992, 15.9], [2.113, 2.387, 22.741], [9.309, 10.296, 14.73], [0.998, 7.639, 23.017], [8.834, 9.393, 24.12], [5.335, 9.995, 16.653], [7.357, 5.894, 22.74], [9.548, 8.258, 14.589], [8.182, 5.959, 19.06], [7.688, 7.643, 24.554], [6.243, 4.144, 23.038], [10.084, 9.393, 22.532], [3.012, 2.216, 19.385], [8.361, 2.514, 18.834], [8.694, 7.78, 20.693], [6.532, 1.29, 14.341], [0.14, 10.068, 16.28], [4.105, 6.723, 20.485], [0.22, 8.291, 17.207], [3.445, 3.687, 14.39], [10.074, 8.856, 12.034], [0.732, 7.649, 20.904], [2.294, 1.966, 14.096], [8.309, 0.146, 12.932], [5.173, 4.717, 12.384], [4.579, 8.747, 13.047], [6.375, 1.594, 16.706], [3.736, 0.24, 17.583], [5.858, 0.321, 12.457], [7.349, 5.943, 15.679], [5.067, 3.192, 16.789], [10.306, 3.132, 16.148], [0.416, 0.402, 13.458], [0.592, 2.535, 18.688], [10.066, 0.67, 10.832], [6.268, 7.903, 13.221], [9.06, 1.735, 15.44], [7.249, 10.112, 15.358], [8.88, 4.144, 20.678]]}, "structure_after_r2SCAN": {"cell_angstrom": [10.5, 10.5, 30.0], "elements": "O Si Si Si O O O Si O O O O O O O Si O O Si Si O O Si O O Si O O Si O Si O Si O Si O O O Si O O O O O Si Si O O O Si O O O O Si O O Si O O O O O Si O Si O Si Si Si O O O O Hf O O O Hf Hf O Hf O Hf Hf O O Hf O O O O Hf O O O O Hf Hf O O O Hf O O Hf O O O O Hf O Hf Hf O O Hf Hf Hf O O O O O O O O O Hf O O Hf Hf Hf Hf O O O O Hf O O O O Po O Po Po O O O Po O O Po O O O Po Po Po O O O O O O O", "tags": "000101011001010100111011011100010111100000010000100101010111101011000101121212111112222212121112122222221121222112121211212212111121221211222111111111111111111111111111", "positions_angstrom": [[7.743, 0.365, 5.774], [9.655, 6.299, 8.393], [7.18, 1.645, 6.649], [8.607, 6.041, 11.216], [1.966, 5.513, 5.976], [2.883, 4.005, 9.906], [10.245, 7.582, 7.608], [2.617, 9.059, 10.471], [1.876, 10.187, 11.401], [6.762, 8.245, 5.58], [7.498, 1.3, 8.227], [9.157, 2.781, 9.33], [8.402, 5.485, 7.742], [3.598, 6.993, 12.884], [0.429, 5.288, 8.314], [7.989, 3.336, 10.365], [3.124, 0.401, 7.0], [3.268, 7.054, 7.738], [2.14, 6.746, 12.231], [2.027, 3.766, 11.228], [7.056, 6.413, 11.087], [9.973, 4.476, 6.023], [5.861, 5.374, 10.82], [6.808, 5.408, 16.99], [5.882, 6.712, 7.567], [10.071, 7.819, 13.143], [4.933, 8.961, 15.779], [7.265, 10.09, 10.331], [1.796, 0.036, 7.87], [5.55, 1.588, 6.45], [4.544, 6.226, 8.325], [1.982, 7.604, 10.854], [3.195, 3.532, 8.417], [9.369, 6.66, 9.929], [0.35, 10.426, 11.89], [7.468, 2.086, 11.227], [2.788, 2.725, 12.199], [1.057, 1.199, 8.765], [6.973, 10.341, 8.776], [4.412, 6.795, 5.44], [4.245, 4.676, 7.943], [9.366, 8.758, 5.588], [4.045, 2.17, 8.526], [2.374, 8.212, 16.434], [7.913, 9.271, 6.169], [8.308, 4.665, 6.345], [7.144, 5.593, 5.541], [2.264, 9.379, 8.916], [6.168, 4.086, 14.556], [2.872, 6.86, 6.161], [5.365, 10.351, 8.418], [4.779, 6.191, 9.928], [7.734, 9.245, 7.817], [4.179, 9.085, 10.914], [6.051, 6.814, 5.955], [0.692, 3.029, 10.744], [7.751, 3.126, 6.319], [7.28, 0.528, 11.641], [6.575, 4.12, 9.985], [6.069, 3.624, 18.625], [1.072, 7.275, 13.356], [1.903, 3.441, 7.405], [9.156, 6.604, 12.614], [0.908, 4.65, 6.882], [1.796, 5.199, 11.926], [4.891, 4.968, 13.868], [0.64, 10.018, 6.899], [0.274, 8.526, 6.408], [4.538, 0.976, 7.568], [10.504, 1.935, 9.794], [1.712, 7.989, 5.77], [8.753, 4.428, 11.298], [0.861, 3.649, 14.253], [2.429, 6.844, 22.464], [2.216, 1.664, 18.275], [10.402, 3.349, 22.257], [4.786, 1.351, 14.932], [2.43, 10.345, 22.467], [4.937, 3.648, 20.289], [4.057, 7.275, 16.511], [4.948, 6.19, 14.968], [10.202, 6.87, 20.191], [9.319, 9.858, 18.338], [3.896, 10.343, 23.864], [6.56, 1.6, 22.762], [7.675, 3.352, 22.465], [5.148, 6.85, 22.28], [6.56, 8.598, 22.763], [6.41, 5.081, 20.63], [5.191, 1.597, 24.237], [1.714, 2.332, 16.42], [8.006, 5.1, 24.281], [10.384, 10.234, 20.111], [6.648, 10.439, 18.277], [1.156, 5.027, 20.662], [7.673, 10.35, 22.467], [7.716, 8.144, 16.787], [3.896, 3.343, 23.864], [9.152, 3.349, 23.845], [10.445, 8.599, 24.212], [8.004, 1.601, 24.28], [10.401, 6.848, 22.257], [3.894, 6.844, 23.862], [5.147, 10.349, 22.281], [8.984, 1.433, 20.058], [7.666, 5.074, 19.044], [2.748, 8.593, 24.28], [1.083, 1.574, 20.424], [2.748, 5.094, 24.28], [5.191, 8.595, 24.237], [1.316, 1.594, 22.745], [3.414, 5.474, 17.296], [7.329, 1.775, 18.88], [1.316, 5.094, 22.742], [4.972, 7.659, 18.29], [2.747, 1.593, 24.285], [10.157, 3.219, 20.115], [9.152, 6.848, 23.845], [2.202, 5.05, 18.879], [0.983, 6.633, 18.624], [10.446, 5.095, 24.213], [1.337, 10.266, 18.477], [10.443, 1.598, 24.213], [5.191, 5.097, 24.238], [3.894, 5.577, 20.065], [5.148, 3.35, 22.281], [6.208, 1.953, 20.494], [6.335, 8.307, 20.474], [7.731, 8.69, 18.818], [9.384, 5.572, 15.756], [2.43, 3.342, 22.466], [9.35, 10.608, 14.616], [1.315, 8.595, 22.742], [9.151, 10.348, 23.845], [5.445, 10.658, 16.595], [7.674, 6.849, 22.465], [9.369, 8.383, 14.506], [8.58, 6.817, 18.788], [8.006, 8.598, 24.279], [6.56, 5.099, 22.763], [10.401, 10.348, 22.257], [3.329, 3.141, 19.212], [8.652, 3.381, 18.517], [9.009, 8.639, 20.452], [6.632, 1.734, 14.165], [0.36, 10.304, 15.867], [4.425, 7.61, 20.255], [0.574, 8.814, 17.15], [3.607, 4.08, 14.39], [10.112, 8.987, 12.038], [1.045, 8.555, 20.626], [2.453, 2.359, 14.173], [8.324, 0.3, 12.837], [5.23, 4.912, 12.27], [4.63, 8.902, 12.986], [6.558, 2.178, 16.7], [3.901, 0.895, 17.615], [5.853, 0.549, 12.48], [7.775, 6.74, 15.401], [5.382, 3.925, 16.61], [10.332, 3.536, 16.012], [0.414, 0.656, 13.336], [0.865, 3.489, 18.491], [10.017, 0.711, 10.739], [6.35, 8.121, 13.051], [9.155, 2.073, 15.242], [7.27, 10.615, 15.257], [9.157, 5.004, 20.409]]}, "run_times": ["melt and quench of 2 cells with the learned potential PET-MAD, 64 runs (168 atoms): 2,073 to 5,626 s each on 4 vCPUs (AMD EPYC, Intel Xeon).", "r²SCAN relaxation, 128 runs (168 atoms): 518 to 2,267 s each on 16 vCPUs (AMD EPYC, Intel Xeon).", "HSE06 single point, 4 runs (168 atoms): 678 to 897 s each on 16 vCPUs (AMD EPYC)."]}